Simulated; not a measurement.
{"formula": "Sr2InZrO6", "space_group": "P2_1/c", "property": "plasma frequency and Fermi velocity", "method": {"name": "r²SCAN", "program": "The DFT code and BoltzTraP2 26.3.1", "known_error": "In our tests on 28 metals, its plasma frequencies missed the measured ones by 13% in the median and were mostly too high, most of all in the magnets Fe and FeSn, at 1.7 and 2.6 times the measured."}, "notes": ["BoltzTraP2 interpolated the bands from 1505 irreducible k-points. The sums over the Fermi surface are at 300 K, without spin–orbit coupling. The plasma frequency is Drude's, unscreened. All electrons are taken to have one mean free path λ, which isn't calculated. Correlations that make electrons heavier are left out.", "These are the figures of the magnetic order that is given, and can change much with that order.", "The remaining notes are on the crystal's structure and ground state.", "r²SCAN can give a metal moments that are too large, or that the real one lacks, and can choose the wrong order."], "caution": "The crystal's structure or ground state is in some doubt; see the notes after the results.", "structure": {"cell": {"a": 5.804, "b": 5.877, "c": 10.063, "beta": 125.1}, "sites": [["Sr", "4e", 0.2399, 0.0376, 0.7489], ["In", "2a", 0, 0, 0], ["Zr", "2d", 0.5, 0, 0.5], ["O", "4e", 0.1747, 0.2084, 0.4597], ["O", "4e", 0.25, 0.7168, 0.4573], ["O", "4e", 0.3324, 0.0229, 0.2536]], "relaxed_in": "r²SCAN", "starting_structure": "a calculated one from the Alexandria database"}, "values": {"plasma_frequency_eV": 1.2, "rms_fermi_velocity_1e5_m_per_s": 1.06, "resistivity_times_mean_free_path_1e-16_ohm_m2": 40.2, "lowest_plasma_frequency_eV": 1.16, "highest_plasma_frequency_eV": 1.24, "resistivity_times_mean_free_path_along_best_axis_1e-16_ohm_m2": 39.5, "resistivity_times_mean_free_path_along_worst_axis_1e-16_ohm_m2": 41.6, "spin_polarisation_of_current_percent": -100}, "ground_state": {"method": "r²SCAN", "program": "dft", "energy_above_hull_meV_per_atom": 106, "magnetic_order": "ferromagnetic", "kind_of_order_is_decided_in_this_method": false}, "notes_on_the_results": {"notes": ["The plasma frequency is 1.24 eV along b, 1.18 at 12° from a and 1.16 at 12° from the normal to the ab plane, with a root mean square of 1.20.", "The resistivity times λ is 39.5 × 10⁻¹⁶ Ω m² at 15° from c, 39.7 along b and 41.6 at 15° from the normal to the bc plane, with a harmonic mean of 40.2.", "The mean plasma frequency is 0.01 eV for the majority spin and 1.20 eV for the minority spin, which add in squares. In these sums the two spins have 0.00 and 0.69 states per eV and atom. With one relaxation time, the current's spin polarisation is 100%, in favour of the minority spin.", "The remaining notes are on the crystal's structure and ground state.", "The crystal's carriers and moments are those of holes in its anions' p bands. A functional without exact exchange spreads such holes too far, and so can a hybrid on the same symmetric structure. A real crystal would probably trap them, on single anions or in bonds between two, and not be a magnetic metal."]}, "run_times": {"this_property": ["r²SCAN single point with band energies, 9 runs (20 atoms, 300 k-points, spin-polarised): from 26 s (bands at 217 k-points) to 88 s (bands at 534 k-points) on 16 vCPUs (AMD EPYC), summing to 8.9 min.", "BoltzTraP2, band interpolation and Boltzmann transport, 4 runs (20 atoms, 19 bands): from 5 s (84 irreducible k-points) to 18 s (1,505 irreducible k-points) on 4 vCPUs (AMD EPYC), summing to 34 s.", "Together these used 2.4 vCPU-hours."]}}